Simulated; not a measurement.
{"formula": "MnRuIrGe", "space_group": "F-43m", "property": "band gap", "method": {"name": "HSE06, without phonons or spin–orbit coupling", "program": "dft", "known_error": "In our tests HSE06 closed several narrow gaps, of up to 0.3 eV, and an optical one of 0.75 eV. A zero can also be false where the real crystal has a lower symmetry."}, "notes": ["The remaining notes are on the crystal's structure and ground state.", "r²SCAN can give a metal moments that are too large, or that the real one lacks, and can choose the wrong order."], "caution": "The crystal's structure or ground state is in some doubt; see the notes after the results.", "structure": {"cell": {"a": 6.023}, "sites": [["Mn", "4a", 0, 0, 0], ["Ru", "4c", 0.25, 0.25, 0.25], ["Ir", "4d", 0.75, 0.75, 0.75], ["Ge", "4b", 0.5, 0.5, 0.5]], "relaxed_in": "r²SCAN", "starting_structure": "a calculated one from the Alexandria database"}, "values": {"band_gap_eV": 0.0}, "ground_state": {"method": "r²SCAN", "program": "dft", "energy_above_hull_meV_per_atom": 19, "band_gap_eV": 0.0, "band_gap_with_spin_orbit_eV": 0.0, "magnetic_order": "antiferromagnetic"}, "notes_on_the_results": {"notes": ["The remaining notes are on the crystal's structure and ground state.", "In its magnetic order, a distortion strains the crystal by up to 0.2% and shifts atoms by up to 0.03 Å, which is averaged out in the structure that is given."]}, "run_times": {"this_property": ["HSE06 single point with band energies (16 atoms, 100 k-points, bands at 7 k-points, spin-polarised): 2.4 min on 16 vCPUs (AMD EPYC).", "HSE06 single point (16 atoms, 100 k-points, spin-polarised): 61 s on 16 vCPUs (AMD EPYC).", "Together these used 54 vCPU-minutes."]}}